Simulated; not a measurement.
{"material": "amorphous Ge₂₈Si₂₀Te₃₀Se₂₂", "nominal_atomic_percent": {"Ge": 28.0, "Se": 22.0, "Si": 20.0, "Te": 30.0}, "how_its_cells_were_made": "A learned potential (a NEP) cooled 6 melts of about 100 atoms (starting temperature 1200 K) at 0.7 K/ps, under 0.3 GPa, and another, PET-MAD, annealed them. VASP, in r²SCAN+rVV10 without spin, then relaxed each glass's atoms and volume at 0 K. The melts were cooled under a load, which was chosen to bring six trial glasses near their measured densities. So fast a quench leaves more disorder than a real glass has, and the composition may really crystallise or unmix.", "cell": "Number 4 of 6. One cell's values scatter about the glass's.", "atoms_in_the_cell": {"Ge": 28, "Se": 22, "Si": 20, "Te": 30}, "structure": {"method": "A learned potential's quench, last relaxed in r²SCAN+rVV10 by our DFT code.", "cubic_cell_side_angstrom": 14.353, "positions_angstrom": {"Ge": [[11.57, 8.13, 1.47], [7.36, 7.56, 3.56], [0.32, 12.2, 9.78], [8.58, 11.88, 10.95], [6.4, 3.83, 1.04], [11.82, 14.32, 8.2], [6.23, 12.02, 7.27], [9.96, 10.49, 4.32], [5.86, 5.07, 5.96], [13.36, 2.47, 10.36], [9.09, 5.67, 8.2], [6.89, 12.79, 0.84], [2.22, 7.52, 13.05], [0.91, 5.35, 6.39], [14.21, 5.31, 2.5], [9.21, 9.39, 2.15], [0.43, 7.88, 8.9], [5.8, 9.42, 14.09], [12.91, 4.03, 12.35], [5.32, 11.94, 13.44], [12.95, 7.78, 4.99], [3.34, 13.43, 13.67], [3.47, 4.06, 11.94], [9.47, 2.87, 10.78], [3.83, 14.2, 9.07], [12.51, 6.55, 12.8], [8.74, 7.13, 11.59], [13.82, 9.81, 10.22]], "Se": [[6.66, 6.49, 1.31], [8.17, 9.95, 12.88], [8.92, 3.53, 1.83], [9.27, 12.76, 4.89], [8.53, 5.75, 5.03], [13.02, 0.21, 3.96], [10.17, 5.26, 10.51], [5.97, 3.33, 4.19], [9.14, 13.89, 12.37], [10.32, 8.63, 10.28], [12.9, 11.1, 6.76], [1.08, 2.79, 9.1], [0.54, 6.18, 10.65], [4.89, 13.75, 6.19], [13.53, 10.83, 2.88], [4.13, 1.28, 14.34], [9.45, 1.96, 4.81], [1.34, 12.94, 0.56], [2.17, 10.89, 6.47], [7.13, 7.23, 8.81], [3.65, 11.86, 3.1], [5.52, 10.25, 5.85]], "Si": [[8.89, 1.29, 2.66], [8.19, 3.74, 4.06], [3.62, 5.43, 8.46], [8.67, 12.05, 6.95], [3.95, 11.81, 5.36], [9.72, 10.66, 0.06], [6.25, 12.69, 11.31], [3.99, 1.74, 12.13], [0.41, 12.25, 6.06], [12.32, 10.14, 4.73], [2.1, 4.61, 10.06], [2.29, 5.06, 13.75], [1.94, 13.34, 2.71], [0.37, 1.36, 4.98], [5.46, 5.24, 11.58], [5.87, 5.38, 9.3], [4.45, 6.76, 2.03], [9.13, 12.91, 0.04], [0.0, 12.72, 3.84], [12.12, 8.74, 11.61]], "Te": [[4.68, 7.29, 4.45], [6.74, 10.52, 2.24], [14.06, 7.34, 0.47], [9.24, 9.58, 6.75], [3.18, 8.65, 1.02], [0.39, 3.34, 14.07], [4.68, 7.63, 11.72], [10.63, 14.19, 1.61], [12.08, 10.56, 13.42], [12.73, 6.87, 7.44], [2.84, 7.77, 7.84], [11.41, 2.64, 8.61], [0.79, 0.1, 7.21], [9.11, 13.85, 8.63], [12.79, 14.12, 10.81], [11.64, 6.14, 3.4], [6.53, 0.39, 2.54], [13.57, 3.53, 5.23], [2.45, 1.32, 3.51], [10.95, 2.57, 13.1], [2.21, 0.06, 11.44], [3.34, 3.78, 6.55], [10.22, 6.52, 14.08], [6.01, 0.88, 10.74], [1.37, 10.67, 11.76], [3.22, 4.59, 1.73], [7.34, 4.12, 12.82], [4.7, 11.61, 9.5], [1.05, 7.21, 4.23], [7.27, 3.53, 8.22]]}}, "density": {"method": "The volume that VASP's r²SCAN+rVV10 gave after the learned potential's quench.", "known_error": "It was about 4% under the measured density in 32 chalcogenide glasses and films.", "g_per_cm3": 4.58}, "thermal_conductivity": {"method": "Calculated by the harmonic theory of Allen and Feldman, in r²SCAN+rVV10 without spin, by our plane-wave PAW DFT code. That relaxed the cell's atoms again at its volume, to 0.003 eV/Å, and found its force constants by perturbation theory, at 300 eV and Γ. They were interpolated to 4×4×4 wavevectors, with the long-ranged forces of the Born charges. A mode's diffusivity sums its couplings to the others by the heat flux, and we gave that sum's delta function a Gaussian's standard deviation of 0.41 meV, which is four spacings of the lower half of the modes. The modes have Bose–Einstein statistics, and the structure is frozen at every temperature. Anharmonicity, the long free paths of sound waves, any electrons' heat and a film's interfaces are left out.", "known_error": "It usually reads low, and it failed its check on changes. For about 35 chalcogenide glasses and films at room temperature, it gave a median of about 0.75 of the measured value, and 0.6 to 1.15 for eight in ten. Most bulk selenides read about 0.7, as did Ge₂Sb₂Te₅, the best-measured film, while one laboratory's films and two Te-rich glasses mostly read high. It followed the changes among bulk Ge–Ga–Se glasses, but among like tellurides it did worse than assuming none. Other temperatures are unchecked, and many such glasses soften or crystallise below 600 K.", "at_300_k_w_per_m_k": 0.157, "along_x_y_and_z_at_300_k_w_per_m_k": [0.158, 0.147, 0.167], "by_temperature_w_per_m_k": {"100 K": 0.143, "150 K": 0.151, "200 K": 0.155, "250 K": 0.156, "300 K": 0.157, "400 K": 0.158, "500 K": 0.159, "600 K": 0.159}}, "dielectric_response": {"method": "Perturbation theory in r²SCAN+rVV10 by our DFT code, on one shifted k-point, with the ions' part from the harmonic modes at Γ. One soft mode can dominate that part in a cell.", "known_error": "These weren't checked against measurements, and defect levels in a quenched cell's gap can inflate them. In 99 chalcogenide cells the electronic constant was a median 6% above that of a method in VASP, and the static one 9%. In this cell, the program warned that the k-points may be too few for this response.", "electronic_dielectric_constant": 11.8, "static_dielectric_constant": 18.9, "mean_born_charges_e": {"Ge": 1.91, "Se": -1.74, "Si": 1.7, "Te": -1.64}}, "run_times": ["r²SCAN+rVV10 relaxation, perturbation theory with a field and Allen–Feldman sums in our DFT code (100 atoms): 1,001 s on 16 vCPUs (AMD EPYC)."]}